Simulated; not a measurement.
{"formula": "BaZnF4", "space_group": "Pnma", "property": "band gap", "method": {"name": "HSE06, without phonons or spin–orbit coupling, but for the values that name the coupling", "program": "dft"}, "notes": ["HSE06's band edges were sought on its k-mesh, at points where the ground state's bands lie at or near their edges, and where its own levels pointed to a narrower gap. So a place that symmetry doesn't fix is usually taken from those bands, and is only rough.", "Coordinates of k are in the reciprocal axes of the conventional cell."], "caution": "The crystal's structure or ground state is in some doubt; see the notes after the results.", "structure": {"cell": {"a": 5.762, "b": 4.24, "c": 14.495}, "sites": [["Ba", "4c", 0.2506, 0.25, 0.1029], ["Zn", "4c", 0.2178, 0.25, 0.8394], ["F", "4c", -0.0167, 0.25, 0.5732], ["F", "4c", 0.0071, 0.25, 0.9455], ["F", "4c", 0.2867, 0.25, 0.3306], ["F", "4c", 0.3947, 0.25, 0.7246]], "relaxed_in": "r²SCAN", "starting_structure": "a calculated one from the Alexandria database"}, "values": {"band_gap_eV": 7.02, "gap_type": "indirect", "valence_top_at": "near k = (0, 0.48, 0)", "conduction_bottom_at": "Γ", "least_direct_gap_eV": 7.11, "least_direct_gap_at": "Γ", "band_gap_with_spin_orbit_eV": 7.01}, "ground_state": {"method": "r²SCAN", "program": "dft", "energy_above_hull_meV_per_atom": 8, "band_gap_eV": 5.34, "magnetic_order": "none"}, "notes_on_the_results": {"notes": ["The gap with spin–orbit coupling is HSE06's, less the 0.01 eV that the coupling takes from the gap in r²SCAN on this structure.", "The remaining notes are on the crystal's structure and ground state.", "The crystal's relaxation moved far from the starting structure.", "Another structure of this formula, a measured one (COD 2104455) in space group Cmc2_1, lies 6 meV per atom below the crystal."], "on_the_method": {"known_error": "In our tests on 19 halides to which it gave over 6 eV, HSE06 was 2 eV narrower than the measured gap on average."}}, "run_times": {"this_property": ["HSE06 single point with band energies (24 atoms, 18 k-points, bands at 5 k-points): 18 s on 16 vCPUs (AMD EPYC).", "r²SCAN+SOC single point with band energies (24 atoms, 24 k-points, with a search for the band edges over many further k-points): 20 s on 16 vCPUs (AMD EPYC).", "Together these used 10 vCPU-minutes.", "Of these, the runs added for a study of the band edges with spin–orbit coupling (methods run: r²SCAN+SOC) used 5.3 vCPU-minutes.", "A calculation may also rest on runs that weren't added for it."]}}